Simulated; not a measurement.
{"formula": "C12H12Br2N8", "space_group": "C2/c", "property": "relaxed structure and formation energy", "method": {"name": "r²SCAN+rVV10", "program": "dft", "known_error": "On molecular and organic crystals with hydrogen in our tests, none with a Hubbard U, it put 14 formation energies 0.1 eV per atom below their measured enthalpies, and made volumes 5% too small, on average. Its competing phases and elements may have used any of our builds. Put on one zero, their energies agreed within 0.13 meV per atom in nine of ten, but about one magnetic run in fifty ended in another state."}, "notes": ["The hull is built from a list of measured and predicted phases of these elements, in the same method. Most of those were relaxed by a learned potential and then loosely by DFT, which in a few left the potential's cell as it was.", "The formation energy leaves out zero-point energy, which matters with so much hydrogen.", "The cohesive energy is relative to free atoms, and not to free molecules.", "An organic compound can lie far above the hull and still keep, since its bonds change only over high barriers.", "The groups are judged by their atoms' distances, and leave out bonds to metals.", "A label such as C1 counts that element's sites, in the structure's order.", "The formation energy is relative to graphite, H₂ molecules, N₂ molecules and solid Br₂.", "Our list of phases has no other structure of this formula, so none was compared.", "In a crystal of molecules, the gap in r²SCAN+rVV10 was typically 35 to 45% narrower than by G₀W₀ in our tests."], "structure": {"cell": {"a": 15.506, "b": 11.132, "c": 8.775, "beta": 100.82}, "sites": [["C", "4e", 0, 0.0809, 0.25], ["C", "4e", 0, 0.8303, 0.25], ["C", "8f", 0.0598, 0.0189, 0.3592], ["C", "8f", 0.0594, 0.1067, 0.8608], ["C", "8f", 0.1199, 0.1689, 0.9821], ["C", "8f", 0.1298, 0.4578, 0.2813], ["C", "8f", 0.2056, 0.4089, 0.2152], ["H", "4e", 0, 0.1781, 0.25], ["H", "4e", 0, 0.7328, 0.25], ["H", "8f", 0.0697, 0.4606, 0.1945], ["H", "8f", 0.1062, 0.0672, 0.4452], ["H", "8f", 0.1453, 0.4543, 0.8327], ["H", "8f", 0.223, 0.4741, 0.1328], ["H", "8f", 0.2369, 0.1087, 0.6957], ["N", "8f", 0.1163, 0.2854, 0.0157], ["N", "8f", 0.1827, 0.2965, 0.1338], ["N", "8f", 0.1868, 0.1132, 0.0778], ["N", "8f", 0.2257, 0.1953, 0.1734], ["Br", "8f", 0.1042, 0.3539, 0.4484]], "relaxed_in": "r²SCAN+rVV10", "before_relaxation": {"source": "a measured one from the Crystallography Open Database", "space_group": "C2/c", "cell": {"a": 15.959, "b": 11.37, "c": 8.974, "beta": 102.82}, "sites": [["C", "4e", 0, 0.0726, 0.25], ["C", "4e", 0, 0.8288, 0.25], ["C", "8f", 0.0592, 0.0135, 0.3597], ["C", "8f", 0.0591, 0.1099, 0.8614], ["C", "8f", 0.1197, 0.1717, 0.9827], ["C", "8f", 0.1337, 0.4525, 0.28], ["C", "8f", 0.2044, 0.4067, 0.2169], ["H", "4e", 0, 0.1523, 0.25], ["H", "4e", 0, 0.7412, 0.25], ["H", "8f", 0.0827, 0.4598, 0.1983], ["H", "8f", 0.1095, 0.0581, 0.4475], ["H", "8f", 0.1487, 0.4696, 0.8214], ["H", "8f", 0.22, 0.4645, 0.1483], ["H", "8f", 0.2458, 0.1067, 0.7006], ["N", "8f", 0.1144, 0.2852, 0.0162], ["N", "8f", 0.1807, 0.2972, 0.1343], ["N", "8f", 0.1863, 0.117, 0.0763], ["N", "8f", 0.2253, 0.1982, 0.1722], ["Br", "8f", 0.1078, 0.352, 0.4401]]}}, "values": {"formation_energy_eV_per_atom": 0.055, "energy_above_hull_meV_per_atom": 337, "cohesive_energy_eV_per_atom": 4.71, "band_gap_eV": 3.44, "gap_is_direct": true, "least_direct_gap_eV": 3.44, "density_g_per_cm3": 1.91, "volume_Å3_per_atom": 10.94, "magnetic_order": "none", "covalent_groups_of_non_metals_per_formula_unit": {"C12H12Br2N8": 1}, "dimensions_of_bonding": 0, "is_polar": false, "nearest_neighbours_Å": {"C–H": 1.08, "N–N": 1.31, "C–N": 1.33, "C–C": 1.39, "C–Br": 1.97}, "neighbours": {"C1, C2 and C3": "1 H at 1.08 Å and 2 C at 1.39 to 1.40 Å (C–C–C 120°)", "C4": "3 C (2 at 1.40 and 1 at 1.45 Å)", "C5": "2 N at 1.33 and 1.36 Å and 1 C at 1.45 Å", "C6": "2 H at 1.09 Å (111° apart), 1 C at 1.51 Å and 1 Br at 1.97 Å (C–C–Br 111°)", "C7": "2 H at 1.09 Å (109° apart), 1 N at 1.45 Å and 1 C at 1.51 Å (N–C–C 111°)", "H1, H2, H3, H4, H5, H6 and H7": "1 C at 1.08 to 1.09 Å", "N1 and N3": "1 N at 1.31 to 1.32 Å and 1 C at 1.33 to 1.36 Å (N–N–C 102 to 107°)", "N2": "2 N at 1.32 Å and 1 C at 1.45 Å", "N4": "2 N at 1.31 and 1.32 Å (106° apart)", "Br": "1 C at 1.97 Å"}, "lowest_mixture_of_other_formulas": [{"formula": "NH4Br", "space_group": "P-43m", "share_of_atoms": 0.353, "formation_energy_eV_per_atom": -0.6, "structure_is_from": "the Materials Project"}, {"formula": "C3H6N6", "space_group": "P2_1/c", "share_of_atoms": 0.294, "formation_energy_eV_per_atom": -0.23}, {"formula": "C", "share_of_atoms": 0.294}, {"formula": "N2", "space_group": "P4_2/mnm", "share_of_atoms": 0.059, "formation_energy_eV_per_atom": -0.047, "structure_is_from": "the Materials Project"}], "energy_above_that_mixture_meV_per_atom": 337}, "measured": ["Measured at an unlisted temperature: a = 15.959 Å, b = 11.370 Å, c = 8.974 Å and β = 102.82° (Bethel et al., Journal of the Chemical Society, Perkin Transactions 1, 1999; COD 7213144). The relaxed volume is 6.3% smaller. In the measured cell, the relaxed fractional coordinates put every atom but H within 0.11 Å of its measured place, and every H within 0.30 Å. A measured place of H is often rough, above all where it was found with X-rays, which hardly see H and put it too near the atom that it is bonded to."], "notes_on_the_results": {"notes": ["DFT reaches this structure both by itself and after a learned potential has taken the relaxation's first steps. No distortion of lower symmetry was looked for, except any that an order of spins or orbitals brings, so the crystal may be unstable against one.", "Its volume ends 6% smaller than in the measured structure from which it began. The calculation leaves out thermal and zero-point expansion.", "The strongest bonds, judged by their lengths, form separate C₁₂H₁₂N₈Br₂ groups, and the shortest contact between those is H–H at 2.53 Å. Between atoms other than H it is N–N at 3.16 Å.", "No moments survive from a start with parallel spins.", "The band gap is direct, at the zone-boundary point k = (1, 0, 0). Here k is in the reciprocal axes of the conventional cell."]}, "run_times": {"relaxation_and_ground_state": ["The learned potential PET-MAD, first guess at the structure, which DFT may not use (68 atoms): 39 s on 4 vCPUs (AMD EPYC).", "r²SCAN+rVV10 single point, 2 runs (68 atoms, 12 k-points, spin-polarised): 9 to 12 s each on 16 vCPUs (AMD EPYC).", "r²SCAN+rVV10 relaxation, 3 runs (68 atoms): from 17 s (60 k-points, 2 steps) to 32 s (9 k-points, 9 steps) on 16 vCPUs, summing to 74 s.", "r²SCAN+rVV10 single point with band energies, 2 runs (68 atoms, 12 k-points): 13 s (bands at 27 k-points) and 15 s (bands at 44 k-points) on 16 vCPUs (AMD EPYC).", "Together these used 35 vCPU-minutes."]}}